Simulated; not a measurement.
{"formula": "EuVSi2O7", "space_group": "C2", "property": "band gap", "method": {"name": "HSE06, without phonons or spin–orbit coupling", "program": "dft", "known_error": "In our tests on 44 magnetic insulators of 3d metals, HSE06 missed the measured gap, mostly an edge of absorption, by 0.7 eV on average, and was usually too wide."}, "notes": ["The least direct gap is taken within one spin.", "HSE06's band edges were sought on its k-mesh, at points where the ground state's bands lie at or near their edges, and where its own levels pointed to a narrower gap. So a place that symmetry doesn't fix is usually taken from those bands, and is only rough.", "HSE06 can hold up moments and open a false gap in a compound that is really a metal, as many with one d electron or a mixed valence are.", "HSE06 with spin–orbit coupling isn't set up here for magnets.", "Spin–orbit coupling, which is left out, splits a partly filled f shell, and may change this gap markedly.", "Coordinates of k are in the reciprocal axes of the conventional cell.", "The remaining notes are on the crystal's structure and ground state.", "r²SCAN can make the volume of a compound of divalent Eu 5% too small. It also binds trivalent Eu too weakly, by about 0.6 eV for each Eu atom beyond its usual error, in our test against measurement.", "r²SCAN+U can choose the wrong magnetic order, or give one to a crystal that really has none."], "caution": "The crystal's structure or ground state is in some doubt; see the notes after the results.", "structure": {"cell": {"a": 6.723, "b": 8.426, "c": 4.617, "beta": 99.4}, "sites": [["Eu", "2a", 0, 0, 0], ["V", "2a", 0, 0.6006, 0], ["Si", "4c", 0.2175, 0.2765, 0.4243], ["O", "2b", 0, 0.2062, 0.5], ["O", "4c", 0.1279, 0.7843, 0.2706], ["O", "4c", 0.1866, 0.4398, 0.2384], ["O", "4c", 0.2168, 0.6345, 0.7825]], "relaxed_in": "r²SCAN+U (U = 1 eV on V)", "starting_structure": "a calculated one from the Alexandria database"}, "values": {"band_gap_eV": 1.16, "gap_type": "indirect", "valence_top_at": "near k = (0.56, 0.2, −0.44)", "conduction_bottom_at": "near k = (0.47, 0, 0.16)", "least_direct_gap_eV": 1.22, "least_direct_gap_at": "zone-boundary point k = (0.5, 0.5, −0.5)", "band_gap_with_spin_orbit_eV": null, "sizes_of_the_largest_moments_within_atomic_spheres_μB": {"Eu": 5.92, "V": 1.49}}, "ground_state": {"method": "r²SCAN+U", "program": "dft", "energy_above_hull_meV_per_atom": 63, "band_gap_eV": 0.0, "magnetic_order": "ferromagnetic", "kind_of_order_is_decided_in_this_method": false}, "notes_on_the_results": {"notes": ["Both edges belong to the majority spin.", "The structure was relaxed as a metal's, since r²SCAN+U leaves it no gap.", "The remaining notes are on the crystal's structure and ground state.", "Its Eu has a moment of about 6 μB, which marks it as trivalent, or nearly so. The real trivalent ion has no moment in its ground state, since its orbital moment, which is left out here, cancels its spin. r²SCAN+U also puts its one empty majority-spin 4f level at or just above the Fermi level, which closes any real gap or makes it far too narrow.", "The magnetic order is undecided, since the lowest states are too close to rank with confidence.", "r²SCAN puts europium's filled 4f states too high, which often closes a gap, and then makes its magnetic order unreliable. In that functional the crystal's electrons nearly fill whole bands, so the real one may well be a semiconductor."]}, "run_times": {"this_property": ["HSE06 single point with band energies, 2 runs (11 atoms, 135 k-points, spin-polarised): 85 s (bands at 8 k-points) and 2.0 min (bands at 9 k-points) on 16 vCPUs (Intel Xeon)."]}}